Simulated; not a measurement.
{"formula": "Sr2Au3Ga4Ge", "space_group": "P-4m2", "property": "Mössbauer parameters", "of": {"nucleus": "197Au"}, "method": {"name": "r²SCAN", "program": "dft", "known_error": "Those of linear gold(I) were 11 to 38% too small, and those of square-planar gold(III) up to 1.9 mm/s off, most of all where the measured one is near zero."}, "notes": ["Spin–orbit coupling is left out, which can move the gradients at and beside Au. In our tests it moved some heavy elements' by next to nothing, and Bi's in Bi₂Se₃ by over half.", "The line was fitted to shifts from −1.47 to +2.45 mm/s, so one outside that range may be further off."], "caution": "Some of these results are doubtful; see the notes after them.", "structure": {"cell": {"a": 4.467, "c": 10.702}, "sites": [["Sr", "2g", 0, 0.5, 0.2499], ["Au", "1a", 0, 0, 0], ["Au", "2g", 0, 0.5, 0.6278], ["Ga", "1c", 0.5, 0.5, 0.5], ["Ga", "1d", 0, 0, 0.5], ["Ga", "2g", 0, 0.5, 0.8668], ["Ge", "1b", 0.5, 0.5, 0]], "relaxed_in": "r²SCAN", "starting_structure": "a calculated one from the Alexandria database"}, "values": {"sites": {"Au1": {"isomer_shift_mm_per_s": null, "quadrupole_splitting_mm_per_s": -1.05, "Vzz_1e21_V_per_m2": -9.91, "asymmetry": 0, "Vzz_axis": "along c"}, "Au2": {"isomer_shift_mm_per_s": null, "quadrupole_splitting_mm_per_s": -0.33, "Vzz_1e21_V_per_m2": -2.91, "asymmetry": 0.68, "Vzz_axis": "along c (towards a neighbouring Ga)"}}}, "ground_state": {"method": "r²SCAN", "program": "dft", "energy_above_hull_meV_per_atom": 8, "magnetic_order": "none"}, "notes_on_the_results": {"notes": ["The parameters are for atoms at rest. Velocities are for the γ ray of 77.3 keV. The splitting has the sign of eQVzz, for the ground level's tabulated quadrupole moment Q of +547 mb (Stone, IAEA, INDC(NDS)-0833, 2021). A site's number counts its element's sites in the structure's order.", "At Au1 the isomer shift comes out as +3.69 mm/s.", "At Au2 the isomer shift comes out as +4.67 mm/s.", "At Au2, a coarser mesh of k-points changes the quadrupole splitting by 0.02 mm/s.", "By Löwdin's projections in the DFT code, Au1's d orbitals hold 9.60 electrons, and dxy + dx²−y² − (dxz + dyz)/2 − dz² is 0.00, with z along the axis of Vzz; Au2's d orbitals hold 9.55 electrons, and dxy + dx²−y² − (dxz + dyz)/2 − dz² is −0.01, with z along the axis of Vzz. These counts move charge from anions to cations, so they compare only between sites with like neighbours, and to about 0.03 electron. A positive imbalance makes Vzz more positive, but uneven p orbitals, which aren't counted, often outweigh it.", "The isomer shift is against a source in Pt, from the density at the nucleus by a straight line that is fitted to the measured shifts of 12 sites. It misses those by nearly a fifth of their range, so the shift isn't given as a value."]}, "run_times": {"this_property": ["r²SCAN single point with electric field gradients (10 atoms, 1,960 k-points): 93 s on 4 vCPUs (Intel Xeon).", "r²SCAN single point with electric field gradients on a coarser k-mesh as a check (10 atoms, 864 k-points): 72 s on 4 vCPUs (Intel Xeon).", "r²SCAN single point (10 atoms, 384 k-points): 44 s on 4 vCPUs (AMD EPYC).", "Together these used 14 vCPU-minutes."]}}